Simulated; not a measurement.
{"formula": "NaP15", "space_group": "P-1", "property": "point defect", "of": {"defect": "N on P's site", "site": ["P", "2i", 0.1073, 0.9133, 0.3515]}, "method": {"name": "r²SCAN+rVV10 supercell at one k-point, searched from several starting structures in PBEsol, corrected for its size, and set against HSE06's band edges", "program": "VASP 6.6.1, with our DFT code for the band edges and the permittivity, and pydefect 0.10.1 for the correction"}, "notes": ["N₂ is taken as no richer than at 1000 K and 1 bar, and all else is at 0 K.", "An electron that might trap itself beside it wasn't sought. Only the nearest neighbours are listed, so longer bonds may be left out.", "The remaining notes are on the crystal's structure and ground state.", "The gap in r²SCAN+rVV10 is typically 20 to 30% too narrow, by our tests."], "caution": "Some of these results are doubtful; see the notes after them.", "values": {"host_band_gap_eV": 2.04, "stable_charges": [0], "transition_levels": [], "formation_energy_with_fermi_level_at_valence_band_top_eV": {"0": 0.95}, "formation_energy_with_fermi_level_in_mid_gap_eV": 0.95, "growth_for_these_energies": {"favours_the_defect": "most", "chemical_potentials_from_elements_at_0_K_eV": {"N": -1.03, "P": -0.02}, "in_equilibrium_with": ["N₂ gas at 1000 K and 1 bar", "solid NaP₇ from the Materials Project"]}}, "structure": {"cell": {"a": 6.965, "b": 9.101, "c": 11.546, "alpha": 92.58, "beta": 100.03, "gamma": 106.96}, "sites": [["Na", "2i", 0.2109, 0.2113, 0.4985], ["P", "2i", 0.0122, 0.3392, 0.9037], ["P", "2i", 0.0221, 0.4446, 0.3361], ["P", "2i", 0.0193, 0.9013, 0.1614], ["P", "2i", 0.1073, 0.9133, 0.3515], ["P", "2i", 0.1054, 0.758, 0.7959], ["P", "2i", 0.2147, 0.5945, 0.2312], ["P", "2i", 0.2582, 0.4796, 0.6703], ["P", "2i", 0.2859, 0.8635, 0.6662], ["P", "2i", 0.3074, 0.9883, 0.0942], ["P", "2i", 0.3119, 0.4533, 0.8631], ["P", "2i", 0.3382, 0.6885, 0.9326], ["P", "2i", 0.3487, 0.8082, 0.3556], ["P", "2i", 0.3765, 0.2377, 0.1354], ["P", "2i", 0.4656, 0.0804, 0.7726], ["P", "2i", 0.4937, 0.7152, 0.6716]], "relaxed_in": "r²SCAN+rVV10", "starting_structure": "a calculated one from the Materials Project"}, "ground_state": {"method": "r²SCAN+rVV10", "program": "our DFT code", "energy_above_hull_meV_per_atom": 0, "magnetic_order": "none"}, "notes_on_the_results": {"notes": ["Charges from +2 to −2 were calculated, in a supercell of 64 atoms whose images lie 9.7 Å apart. There, at one mean-value k-point, away from Γ, VASP relaxed 21 defect structures with PBEsol, and then, with r²SCAN+rVV10, the best at each charge that the defect held. A relaxation stops, often at its first step in the second functional, once it is predicted to gain under 4 meV more in the first or 8 meV in the second, and that gain is counted. One that runs out of steps may have up to 50 meV left. The size correction (after Kumagai and Oba) uses a static permittivity of 7.7 to 11.4 by axis. Of three sites it is on the one that is lowest at a charge of 0, by 0.51 and 0.61 eV in PBEsol. Its other charges were started only there, and on another site its levels may differ. Of the 15 sites that P has, only three were calculated.", "Aligned by the mean electrostatic potential, HSE06's valence-band top lies 0.26 eV below r²SCAN+rVV10's, and its conduction-band bottom 0.24 eV above r²SCAN+rVV10's, whose gap is 1.54 eV with the supercell's settings. Unless it is said below, a deep level stays put while those edges move, so its depth changes by that edge's shift.", "The defect is neutral at every Fermi level, with no level in the gap.", "At a charge of 0, it has 2 P at 1.67 Å, where P had 2 P at 2.16 Å, and lies 0.3 Å off the site.", "With the Fermi level at the valence-band top, the formation energy is 2.20 eV at a charge of +2, 2.41 eV at +1 and 6.56 eV at −2. By these runs those charges are never stable, and in a larger cell the defect may not keep them."], "on_the_method": {"known_error": "This sort of defect wasn't checked systematically, but donors' levels deeper than 0.1 eV were 0.4 eV from measured ones on average, and anion vacancies' 0.6 eV; formation energies were 0.5 eV off for Schottky and Frenkel pairs, nearly all in halides, and a like calculation of neutral oxygen vacancies was 0.8 eV off."}}, "run_times": {"this_property": ["Our DFT code, r²SCAN single point, 2 runs (32 atoms): 8 s (18 k-points) and 24 s (72 k-points) on 16 vCPUs (AMD EPYC).", "Our DFT code, r²SCAN single point with band energies, 3 runs (32 atoms, 18 k-points): from 15 s (bands at 30 k-points) to 31 s (bands at 96 k-points) on 16 vCPUs (AMD EPYC), summing to 71 s.", "Our DFT code, HSE06 single point with band energies (32 atoms, 18 k-points, bands at 5 k-points): 4.5 min on 32 vCPUs (Intel Xeon).", "Our DFT code, r²SCAN single point with band energies (32 atoms, 30 k-points, bands at 4 k-points): 16 s on 16 vCPUs (Intel Xeon).", "Our DFT code, r²SCAN DFPT Γ-point phonons, permittivity and Born charges with their ground state (32 atoms, 24 k-points, further k-points of its own for the field's response): 4.3 min on 16 vCPUs (Intel Xeon).", "pydefect, finite-size charge corrections, 18 runs: 2 to 3 s each on 4 vCPUs (AMD EPYC), summing to 42 s.", "Its runs, timed or not, include those on the perfect crystal, and any on an element, but not those behind its hull of competing phases."]}}